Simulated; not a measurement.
{"formula": "YMnGe3", "space_group": "P6_3/mmc", "property": "optical response and colour of a metal", "method": {"name": "r²SCAN", "program": "dft", "known_error": "In our tests on 21 metals, its reflectance near 633 nm missed the measured one by 4 percentage points in the median, but by 19 to 28 in copper, TiN and AuAl₂, and in an earlier test by 38 in VN."}, "notes": ["The spectrum is that of independent particles, without local fields or spin–orbit coupling. The free electrons' damping isn't calculated, but taken as 0.1 eV. The transitions between bands are smeared by 0.1 eV, and their lifetimes, which would smooth peaks and dips, are left out.", "A reflectance is a flat surface's at normal incidence, and the colour is that of its mirror reflection in daylight. They and ε are means over polarisations. The film is free-standing and has that mean ε, and the sunlight is AM1.5G. The sphere is far smaller than the wavelength, and a value for a range is a mean over photon energy. The dip is the lowest clear local minimum from 390 to 750 nm, and its place is only rough.", "These are the figures of the magnetic order that is given, and can change much with that order. The plasma energy and colour can be far off if the moments are false.", "The lowest plasmon is taken as the first energy at which ε₁ rises through zero with an ε₂ under 2, or under 5 if that zero is sharp. The strongest peak of energy loss can lie far higher. Over 8 eV ε₁ often grazes zero, so the plasmon can be many eV wide, and another zero could have counted. Its energy hasn't been tested against measurement.", "The remaining notes are on the crystal's structure and ground state.", "r²SCAN can give a metal moments that are too large, or that the real one lacks, and can choose the wrong order."], "values": {"unscreened_plasma_energy_of_free_electrons_eV": 3.64, "least_unscreened_plasma_energy_over_polarisations_eV": 3.28, "polarisation_of_plasmon_and_onset": "along c", "lowest_plasmon_eV": 16.7, "interband_onset_eV": null, "reflectance_percent": {"450 nm": 54, "550 nm": 54, "633 nm": 55, "650 nm": 54}, "permittivity_at_633_nm": {"ε1": 4.8, "ε2": 25}, "dip_in_reflectance": {"wavelength_nm": 490, "reflectance_percent": 51}, "interband_ε2": {"0.5 eV": 56, "0.75 eV": 47, "1 eV": 39, "1.25 eV": 33, "1.5 eV": 24, "2 eV": 25, "3 eV": 20, "5 eV": 9.5}, "colour_CIELAB": {"L*": 78, "a*": 2, "b*": 0, "C*": 2}, "sunlight_absorbed_by_an_opaque_piece_percent": 42, "daylight_through_a_10_nm_film_percent": 20, "width_of_hyperbolic_range_eV": 0.0, "absorption_of_a_small_sphere_in_water_um2_per_um3": {"400 to 700 nm": 11, "700 to 1350 nm": 5.1}, "mean_interband_ε2_from_800_to_2500_nm": 39}, "structure": {"cell": {"a": 6.108, "c": 5.788}, "sites": [["Y", "2c", "1/3", "2/3", 0.25], ["Mn", "2a", 0, 0, 0], ["Ge", "6h", 0.8047, 0.6094, 0.25]], "relaxed_in": "r²SCAN", "starting_structure": "a calculated one from the Alexandria database"}, "ground_state": {"method": "r²SCAN", "program": "dft", "energy_above_hull_meV_per_atom": 116, "magnetic_order": "ferromagnetic"}, "notes_on_the_results": {"notes": ["The free electrons' plasma energy is 3.64 eV (3.3 across c and 4.3 along c). The plasmon is given for light polarised along c, where the crystal conducts best. That polarisation's ε₁ first rises through zero at 1.19 eV, but with an ε₂ of 16 that is too damped to count as a plasmon. The lowest zero that is sharp, or has little loss, is the plasmon at 16.70 eV.", "For light polarised along c, the ε₂ of the transitions between bands is already over 1 at 0.3 eV, the lowest energy that is looked at, so no onset is given. A clear window, in which it stays under 1 just above the plasmon, is looked for only where the plasmon lies under 5 eV.", "At 633 nm, depending on the polarisation, it reflects 57% across c and 51% along c, a contrast of 6 points.", "The absorption of a small sphere of it in water has no strong, clear peak between 0.5 and 5 eV, but rises to 56 μm² per μm³ by 5 eV. The sphere's plasmon needs ε₁ near −3.5 and a small ε₂.", "From 0.41 eV to 1.15 eV, ε₁ is negative for one polarisation and positive for another, and that is the widest of several such stretches. But to count as hyperbolic it has to be larger in size than ε₂ in both, and no such range is 0.05 eV wide. Within that stretch it comes nearest at 0.52 eV, where ε is 15 + 72i across c and −42 + 55i along c."]}, "run_times": {"this_property": ["r²SCAN single point with independent-particle optics (10 atoms, 576 k-points, 149 bands, k·p interpolation between the k-points, spin-polarised): 4.4 min on 4 vCPUs (Intel Xeon)."]}}